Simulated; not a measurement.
{"formula": "CrCo3Ni2", "space_group": "C2/m", "property": "electric field gradients and quadrupole couplings", "method": {"name": "r²SCAN", "program": "our DFT code", "known_error": "In our tests on 74 crystals, none a known magnet or with a U, 83 quadrupole couplings lay typically 10% from the measured ones, but small ones can be far off, and in four salts with nearly degenerate d orbitals Fe's Mössbauer splittings were mostly 1.6 to 3 times too large."}, "notes": ["The gradients are for atoms at rest. Vzz is the tensor's principal value of largest size. A coupling is the size of eQVzz/h, for the isotope's tabulated quadrupole moment Q (Stone, IAEA, INDC(NDS)-0833, 2021). A site's number counts its element's sites in the structure's order.", "The gradients are those of the magnetic state, whose order, uneven filling of the orbitals or slight distortion can give a site a gradient or an asymmetry that the structure's symmetry forbids. Where it makes a site's atoms differ, the largest is given. An NQR line leaves out the hyperfine field of that order, which would split it.", "The remaining notes are on the crystal's structure and ground state.", "r²SCAN puts the magnetic metals Cr, Fe and Co too low in energy beside many of their compounds, so one that has been made can seem unstable, most of all where that element is among its competing phases.", "r²SCAN can give a metal moments that are too large, or that the real one lacks, and can choose the wrong order."], "caution": "Some of these results are doubtful; see the notes after them.", "structure": {"cell": {"a": 8.78, "b": 4.913, "c": 7.369, "beta": 123.71}, "sites": [["Cr", "4i", 0.2463, 0, 0.6623], ["Co", "4g", 0, 0.2456, 0], ["Co", "8j", -0.0021, 0.2524, 0.3287], ["Ni", "4i", 0.2491, 0, 0.9998], ["Ni", "4i", 0.2521, 0, 0.3335]], "relaxed_in": "r²SCAN", "starting_structure": "a calculated one from the Alexandria database"}, "values": {"sites": {"Cr": {"Vzz_1e21_V_per_m2": -0.57, "asymmetry": 0.59, "isotope": "53Cr", "quadrupole_coupling_size_MHz": 2.08, "highest_NQR_line_MHz": 1.1}, "Co1": {"Vzz_1e21_V_per_m2": -3.2, "asymmetry": 0.07, "Vzz_axis": "at 90° to its shortest bond (to Co)", "isotope": "59Co", "quadrupole_coupling_size_MHz": 32.4, "highest_NQR_line_MHz": 6.95}, "Co2": {"Vzz_1e21_V_per_m2": -2.97, "asymmetry": 0.57, "Vzz_axis": "at 84° to its shortest bond (to Co)", "isotope": "59Co", "quadrupole_coupling_size_MHz": 30.2, "highest_NQR_line_MHz": 6.25}, "Ni1": {"Vzz_1e21_V_per_m2": -1.51, "asymmetry": 0.85, "isotope": "61Ni", "quadrupole_coupling_size_MHz": 5.93, "highest_NQR_line_MHz": 3.3}, "Ni2": {"Vzz_1e21_V_per_m2": 2.48, "asymmetry": 0.9, "isotope": "61Ni", "quadrupole_coupling_size_MHz": 9.71, "highest_NQR_line_MHz": 5.47}}}, "ground_state": {"method": "r²SCAN", "program": "our DFT code", "energy_above_hull_meV_per_atom": 111, "magnetic_order": "ferrimagnetic"}, "notes_on_the_results": {"notes": ["By Löwdin's projections, Co1's d orbitals hold 7.74 electrons, and dxy + dx²−y² − (dxz + dyz)/2 − dz² is −0.12, with z along the axis of Vzz; Co2's d orbitals hold 7.77 electrons, and dxy + dx²−y² − (dxz + dyz)/2 − dz² is −0.11, with z along the axis of Vzz. These counts move charge from anions to cations, so they compare only between sites with like neighbours, and to about 0.03 electron. A positive imbalance makes Vzz more positive, but uneven p orbitals, which aren't counted, often outweigh it.", "The gradient at Ni1 and Ni2 is less sure than the known error says. In our repeats of gradients over 0.3 × 10²¹ V/m² that passed our other checks, our DFT code's and VASP's sizes differed by over a quarter at 17 of 48 sites of Ni and 12 of 44 of Ir, against 4% of all others.", "At Cr, Ni1 and Ni2, a coarser mesh of k-points may change the gradient by up to a quarter, or by 0.04 × 10²¹ V/m² where it is small.", "Where the asymmetry is near 1, Vzz's sign and axis say little."]}, "run_times": {"this_property": ["Our DFT code, r²SCAN single point with electric field gradients, 2 runs (12 atoms, spin-polarised): 2.8 min (640 k-points) and 4.5 min (1,521 k-points) on 16 vCPUs (Intel Xeon).", "Our DFT code, r²SCAN single point (12 atoms, 640 k-points, spin-polarised): 3.1 min on 16 vCPUs (Intel Xeon).", "Together these used 2.8 vCPU-hours."]}}